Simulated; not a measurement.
{"material": "amorphous SiO₂/largely crystalline HfO₂ with an oxide layer of 50% La and 50% Ta", "family": "dipole layers between amorphous silica and largely crystalline hafnia", "design": {"dopant": "La", "codopant": "Ta", "share": 50}, "added_cations_1e14_per_cm2": {"La": 3.63, "Ta": 3.63}, "method": "Learned potentials made this structure. NEP89 quenched the two films, and PET-MAD relaxed them, and then, with every mass set to 25 u, melted the middle of the stack at 5000 K, held it at 3200 K for 4.5 ps, cooled it to 1400 K in 9 ps and then to 100 K, and relaxed it. r²SCAN at 500 eV (PAW, Γ point, dipole correction) then relaxed it for up to 12 steps, towards 0.12 eV/Å. Atoms tagged 0 stayed where the potentials put them, and those tagged 2 moved as one body. The undoped stacks' and crystalline oxides' values were calculated beforehand in the DFT code, with the same PAW files. A threshold shift is the vacuum step of a blank, which is the same stack with a layer of HfO₂, less this stack's.", "check_against_measurements": "This method missed its check: for six elements, differences between mean shifts were 0.32 V off, where 0.25 was allowed and predicting no change gives 0.44. That supports a large change's direction, and not its size. The other quantities are unchecked.", "limits": "There is no silicon channel, gate metal or fixed charge, and the layer was put at the interface by hand. The potentials have no explicit long-range electrostatics. PET-MAD's energies favour large dipoles more than r²SCAN's do, so it probably exaggerates differences between layers. The slab's free faces can set its gap. The melt's height is fixed by an assumed volume for each oxide, which the added thickness mostly repeats.", "note": "This is one small glass. Its step scatters from glass to glass by 0.6 to 1.2 V, depending on the layer, so only the mean of many is a prediction. A state's shares are as the DFT code divides it among the atoms, and another division would give other shares.", "zero_of_the_shifts": "The blank only adds HfO₂ to HfO₂, which should shift nothing, yet its vacuum step lies 0.26 ± 0.05 V from that of the stack with no layer, for an unknown cause. So the zero of these shifts is unsure by about that much, and those from the blank were mostly more negative than the measured ones.", "threshold_shift_of_all_cells_V": {"mean": -0.384, "standard_error": 0.066, "cells": 128, "mean_from_the_stack_with_no_layer": -0.119}, "r2SCAN": {"vacuum_step_hafnia_less_silica_eV": -0.378, "slab_gap_eV": 4.191, "highest_filled_state_shares": {"Si": 0.0, "O": 0.95, "Hf": 0.04, "La": 0.0, "Ta": 0.01}, "lowest_empty_state_shares": {"Si": 0.0, "O": 0.38, "Hf": 0.45, "La": 0.03, "Ta": 0.14}, "threshold_shift_V": -1.643, "largest_force_left_eV_per_angstrom": 0.16, "dopants": {"La": {"effective_coordination_number": 5.21, "oxygen_bond_angstrom": 2.418, "share_of_its_oxygens_on_Si": 0.45, "share_of_its_oxygens_on_Hf": 0.45}, "Ta": {"effective_coordination_number": 5.13, "oxygen_bond_angstrom": 1.962, "share_of_its_oxygens_on_Si": 0.24, "share_of_its_oxygens_on_Hf": 0.67}}, "Si_O_Si_bridges": 42, "oxygens_on_one_Si": 11, "O_O_bonds": 0}, "structure_from_the_learned_potentials": {"cell_angstrom": [10.5, 10.5, 30.0], "elements": "Si O O Si O O Si O O O O O O O O O O O Si Si O Si O O O O Si Si O O Si O O Si Si O Si O Si Si O O O O Si Si O O O O O O O Si Si O O O Si Si Si O O Si O O O Si O O O Si O Hf Hf O Hf O O O Hf O O Hf O O O O O O Hf Hf Hf O O O O Hf O Hf Hf O O Hf Hf O O Hf O Hf Hf O Hf O Hf O Hf O O O O O Hf O O Hf O O O Hf O O O O O O O O O O O Hf O Hf La O O O O La O O O O Ta O Ta La Ta O O O La Ta O O O O", "tags": "110110010111001001101111011001000100010100000111100100100011011010001010111222122112212221121211222211121221122221121111221122121121211221221112111111111111111111111111", "positions_angstrom": [[2.86, 9.299, 11.192], [3.377, 6.471, 10.083], [6.627, 9.704, 5.574], [8.619, 1.983, 13.184], [6.604, 5.393, 12.694], [6.718, 4.893, 7.768], [4.509, 2.993, 8.481], [5.889, 2.92, 9.328], [7.6, 8.615, 7.866], [10.068, 1.912, 13.832], [7.972, 5.355, 14.85], [3.976, 9.743, 10.043], [5.556, 5.339, 5.43], [1.045, 4.351, 6.091], [3.303, 7.976, 12.036], [8.348, 3.036, 8.431], [1.243, 9.675, 5.705], [7.481, 4.745, 10.319], [10.381, 5.852, 10.975], [0.204, 8.68, 6.481], [5.342, 5.032, 15.117], [5.855, 1.276, 14.561], [2.532, 10.439, 12.207], [9.351, 9.491, 10.111], [4.457, 6.346, 7.55], [7.506, 1.575, 14.298], [2.905, 6.44, 11.659], [7.862, 9.688, 6.651], [9.864, 2.401, 6.394], [1.285, 6.169, 11.685], [4.021, 10.445, 8.59], [7.293, 3.114, 5.983], [2.915, 6.08, 5.457], [0.526, 2.97, 9.981], [3.371, 5.82, 8.613], [4.822, 3.277, 6.901], [7.117, 3.914, 9.011], [9.97, 1.668, 10.056], [1.555, 5.878, 6.347], [6.521, 5.787, 14.282], [3.652, 4.265, 9.03], [3.831, 10.454, 5.47], [1.917, 5.953, 7.928], [3.85, 1.557, 8.68], [6.113, 4.17, 6.429], [8.856, 0.624, 10.451], [6.987, 8.341, 10.652], [10.291, 4.385, 10.32], [5.832, 10.134, 14.575], [1.891, 1.73, 6.323], [5.171, 9.845, 7.609], [1.74, 2.721, 10.933], [8.015, 0.734, 7.139], [0.844, 2.901, 6.827], [7.875, 4.826, 11.885], [9.223, 9.119, 5.973], [2.683, 10.059, 7.755], [0.941, 3.118, 8.441], [0.169, 8.531, 9.62], [7.586, 9.132, 9.449], [2.395, 0.167, 6.268], [10.143, 7.033, 9.857], [8.418, 0.798, 11.999], [8.362, 2.306, 6.96], [1.481, 8.905, 10.397], [4.749, 7.971, 5.551], [0.517, 7.113, 6.089], [4.431, 6.442, 5.936], [7.471, 0.28, 9.638], [0.293, 8.938, 8.088], [8.294, 3.361, 12.418], [5.069, 9.499, 6.01], [2.468, 6.478, 15.751], [8.268, 1.88, 20.634], [0.111, 8.985, 20.246], [3.69, 9.099, 22.75], [4.807, 7.35, 23.039], [6.172, 0.348, 24.511], [7.037, 0.481, 20.191], [3.688, 5.604, 22.75], [4.805, 0.349, 23.036], [3.584, 3.786, 16.402], [1.74, 10.292, 19.635], [7.471, 9.093, 24.14], [3.69, 2.101, 22.748], [2.319, 2.63, 20.062], [8.94, 5.596, 22.751], [6.216, 2.093, 22.553], [8.615, 0.343, 24.562], [0.998, 8.754, 15.7], [8.676, 7.985, 17.745], [2.222, 9.098, 24.144], [1.31, 5.768, 20.356], [3.366, 3.851, 24.563], [7.642, 9.482, 16.936], [4.925, 3.779, 20.991], [8.615, 3.842, 24.56], [4.804, 3.852, 23.036], [8.62, 7.345, 24.568], [7.467, 2.093, 24.137], [4.146, 2.099, 20.287], [9.833, 3.791, 16.314], [5.344, 9.002, 18.82], [2.219, 2.1, 24.139], [0.734, 2.482, 15.683], [0.923, 3.85, 24.512], [8.941, 9.093, 22.75], [3.392, 8.947, 19.761], [3.173, 5.48, 20.106], [10.059, 7.345, 23.042], [10.055, 3.845, 23.037], [0.97, 9.088, 22.559], [7.47, 5.594, 24.14], [9.978, 0.435, 20.896], [6.586, 8.926, 20.359], [3.371, 7.352, 24.57], [0.855, 1.592, 19.32], [1.681, 0.855, 14.701], [5.731, 1.867, 16.082], [6.974, 6.798, 20.281], [6.218, 9.091, 22.555], [6.178, 7.345, 24.513], [5.126, 5.645, 20.213], [1.155, 5.968, 18.353], [6.173, 3.848, 24.511], [2.219, 5.6, 24.143], [4.683, 7.63, 20.888], [0.966, 2.093, 22.555], [7.564, 3.74, 20.479], [3.264, 5.0, 14.784], [6.217, 5.595, 22.555], [9.899, 0.676, 16.142], [0.968, 5.594, 22.557], [10.254, 4.251, 20.829], [7.252, 3.819, 17.068], [3.365, 0.351, 24.561], [8.939, 2.092, 22.747], [9.884, 6.784, 16.478], [0.928, 7.344, 24.518], [0.924, 0.35, 24.512], [0.142, 8.55, 18.267], [8.535, 5.451, 20.447], [5.251, 5.159, 18.303], [10.055, 0.344, 23.037], [7.897, 1.325, 17.13], [10.019, 7.076, 20.922], [4.934, 2.009, 13.509], [1.861, 7.797, 20.412], [3.495, 5.445, 12.782], [7.286, 8.965, 12.999], [5.026, 2.359, 18.536], [1.818, 3.669, 14.474], [9.306, 1.971, 18.939], [6.265, 7.389, 14.336], [1.393, 7.336, 17.1], [1.329, 1.994, 17.497], [8.622, 5.181, 16.65], [2.74, 2.054, 12.809], [5.258, 3.634, 17.168], [9.112, 5.897, 12.004], [9.419, 9.394, 13.704], [8.879, 5.734, 18.55], [5.553, 8.397, 16.474], [0.217, 10.145, 14.828], [7.205, 6.837, 16.966], [2.927, 8.25, 17.878], [8.497, 8.809, 19.62], [4.361, 0.156, 20.819]]}, "structure_after_r2SCAN": {"cell_angstrom": [10.5, 10.5, 30.0], "elements": "Si O O Si O O Si O O O O O O O O O O O Si Si O Si O O O O Si Si O O Si O O Si Si O Si O Si Si O O O O Si Si O O O O O O O Si Si O O O Si Si Si O O Si O O O Si O O O Si O Hf Hf O Hf O O O Hf O O Hf O O O O O O Hf Hf Hf O O O O Hf O Hf Hf O O Hf Hf O O Hf O Hf Hf O Hf O Hf O Hf O O O O O Hf O O Hf O O O Hf O O O O O O O O O O O Hf O Hf La O O O O La O O O O Ta O Ta La Ta O O O La Ta O O O O", "tags": "110110010111001001101111011001000100010100000111100100100011011010001010111222122112212221121211222211121221122221121111221122121121211221221112111111111111111111111111", "positions_angstrom": [[2.771, 9.385, 11.286], [3.435, 6.548, 10.037], [6.627, 9.704, 5.574], [9.062, 1.954, 12.957], [6.825, 5.287, 12.678], [6.718, 4.893, 7.768], [4.509, 2.993, 8.481], [5.879, 2.942, 9.348], [7.6, 8.615, 7.866], [10.606, 1.752, 13.246], [8.362, 5.509, 14.704], [3.87, 9.919, 10.14], [5.556, 5.339, 5.43], [1.045, 4.351, 6.091], [3.346, 8.066, 12.026], [8.348, 3.036, 8.431], [1.243, 9.675, 5.705], [7.594, 4.738, 10.279], [10.58, 5.823, 10.987], [0.204, 8.68, 6.481], [5.711, 5.02, 15.064], [6.352, 1.359, 14.336], [2.286, 10.374, 12.46], [9.361, 9.424, 10.082], [4.457, 6.346, 7.55], [8.022, 1.725, 14.192], [3.058, 6.514, 11.637], [7.862, 9.688, 6.651], [9.864, 2.401, 6.394], [1.451, 6.196, 11.729], [4.021, 10.445, 8.59], [7.293, 3.114, 5.983], [2.915, 6.08, 5.457], [0.67, 2.868, 9.996], [3.371, 5.82, 8.613], [4.822, 3.277, 6.901], [7.117, 3.914, 9.011], [10.047, 1.616, 9.979], [1.555, 5.878, 6.347], [6.859, 5.814, 14.222], [3.652, 4.265, 9.03], [3.831, 10.454, 5.47], [1.917, 5.953, 7.928], [3.85, 1.557, 8.68], [6.113, 4.17, 6.429], [8.915, 0.591, 10.363], [7.042, 8.312, 10.652], [10.555, 4.317, 10.432], [6.352, 10.218, 14.32], [1.891, 1.73, 6.323], [5.171, 9.845, 7.609], [1.957, 2.464, 10.787], [8.015, 0.734, 7.139], [0.844, 2.901, 6.827], [8.083, 4.789, 11.822], [9.223, 9.119, 5.973], [2.683, 10.059, 7.755], [0.941, 3.118, 8.441], [0.206, 8.503, 9.613], [7.61, 9.106, 9.447], [2.395, 0.167, 6.268], [10.328, 6.965, 9.824], [8.5, 0.763, 11.9], [8.362, 2.306, 6.96], [1.455, 8.994, 10.422], [4.749, 7.971, 5.551], [0.517, 7.113, 6.089], [4.431, 6.442, 5.936], [7.518, 0.255, 9.578], [0.293, 8.938, 8.088], [8.656, 3.35, 12.25], [5.069, 9.499, 6.01], [2.896, 6.644, 15.526], [8.63, 1.934, 20.45], [0.548, 9.064, 20.008], [4.131, 9.145, 22.523], [5.248, 7.397, 22.812], [6.614, 0.394, 24.284], [7.426, 0.497, 20.112], [4.13, 5.65, 22.524], [5.246, 0.396, 22.809], [3.879, 3.766, 16.235], [2.159, 10.426, 19.552], [7.912, 9.139, 23.913], [4.131, 2.148, 22.522], [2.842, 2.772, 19.982], [9.382, 5.643, 22.524], [6.658, 2.14, 22.326], [9.056, 0.39, 24.335], [1.512, 9.007, 15.352], [9.152, 8.259, 17.4], [2.663, 9.144, 23.917], [1.775, 5.854, 20.078], [3.807, 3.898, 24.336], [8.146, 9.739, 16.614], [5.375, 3.855, 20.767], [9.056, 3.888, 24.334], [5.246, 3.898, 22.81], [9.061, 7.392, 24.341], [7.908, 2.139, 23.91], [4.636, 2.164, 20.08], [10.281, 3.807, 16.093], [5.801, 9.104, 18.614], [2.661, 2.146, 23.912], [1.45, 2.564, 15.759], [1.365, 3.896, 24.286], [9.383, 9.139, 22.523], [3.831, 9.062, 19.57], [3.633, 5.595, 19.894], [10.5, 7.391, 22.815], [10.496, 3.891, 22.81], [1.412, 9.134, 22.332], [7.911, 5.64, 23.913], [10.374, 0.49, 20.709], [7.041, 8.955, 20.148], [3.812, 7.398, 24.343], [1.262, 1.766, 19.447], [2.418, 1.17, 14.677], [6.175, 1.949, 15.848], [7.448, 6.816, 20.054], [6.659, 9.138, 22.328], [6.619, 7.392, 24.286], [5.592, 5.698, 19.972], [1.661, 6.186, 18.084], [6.615, 3.894, 24.284], [2.66, 5.646, 23.916], [5.154, 7.701, 20.648], [1.408, 2.14, 22.328], [7.987, 3.818, 20.298], [3.63, 5.095, 14.667], [6.659, 5.641, 22.328], [10.59, 0.927, 15.667], [1.409, 5.64, 22.33], [10.74, 4.231, 20.59], [7.672, 3.958, 16.82], [3.807, 0.397, 24.334], [9.38, 2.139, 22.52], [10.345, 6.922, 16.234], [1.369, 7.391, 24.291], [1.365, 0.396, 24.285], [0.62, 8.756, 18.003], [9.001, 5.495, 20.219], [5.646, 5.203, 18.061], [10.497, 0.39, 22.81], [8.609, 1.645, 16.725], [10.468, 7.132, 20.682], [5.4, 2.024, 13.252], [2.302, 7.889, 20.168], [3.805, 5.522, 12.648], [7.802, 8.891, 12.94], [5.457, 2.429, 18.305], [2.2, 3.813, 14.249], [9.699, 2.014, 18.789], [6.541, 7.402, 14.237], [1.836, 7.582, 16.839], [1.744, 2.124, 17.613], [9.136, 5.267, 16.468], [3.128, 2.183, 12.696], [5.653, 3.688, 16.919], [9.261, 5.929, 11.935], [9.953, 9.467, 13.46], [9.418, 5.634, 18.332], [5.995, 8.629, 16.311], [0.921, 10.363, 14.256], [7.703, 7.039, 16.856], [3.378, 8.467, 17.628], [8.94, 8.877, 19.34], [4.776, 0.21, 20.617]]}, "run_times": ["melt and quench of 2 cells with the learned potential PET-MAD, 64 runs (168 atoms): 2,310 to 6,753 s each on 4 vCPUs (AMD EPYC, Intel Xeon).", "r²SCAN relaxation, 128 runs (168 atoms): 128 to 709 s each on 16 vCPUs (AMD EPYC, Intel Xeon).", "HSE06 single point, 4 runs (168 atoms): 451 to 754 s each on 16 vCPUs (AMD EPYC)."]}